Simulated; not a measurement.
{"material": "amorphous Ge₁₅Se₆₅Te₂₀", "family": "selector and phase-change alloys", "design": {"base": "Se", "second": "Ge", "second_percent": 15, "third": "Te", "third_percent": 20, "fourth": null, "fourth_percent": 0}, "nominal_atomic_percent": {"Ge": 15.0, "Se": 65.0, "Te": 20.0}, "method": "One cell of this glass, which learned potentials quenched from the melt and DFT then relaxed. One cell's values scatter about the glass's. The melts were cooled under a load, which was chosen to bring six trial glasses near their measured densities. So fast a quench leaves more disorder than a real glass has, and the composition may really crystallise or unmix. VASP then calculated the cells in r²SCAN+rVV10 at one k-point, without spin. A cell counts as relaxed if no force is over 0.15 eV/Å. A learned potential proposes how the ions follow a strain or a field, and directions in which it slides are pinned. That can leave one cell's modulus a fifth too high. The moduli are Voigt's averages, an upper bound. Neighbours are counted within 0.4 Å of the sum of their covalent radii but not across four-membered rings, and their means are over the atoms. The mean bond length averages each kind of bond's median. The formation energy is from the elements' crystals and molecules, whose runs had their own cutoff and k-meshes, with no correction. The electrons' responses are plain r²SCAN's. The spectrum is of independent electrons on a finer mesh, with the empty bands raised by HSE06's shift. Tauc's line is fitted where α is 100,000 to 400,000 per cm. The index is at 1550 nm, from that spectrum alone. The index leaves out the defects' absorption, below the Tauc gap or under 0.25 eV in r²SCAN. A nearly gapless cell's index can be a fifth from the others'.", "check_against_measurements": {"summary": "Against measurements on chalcogenide films and glasses, this method's mean error, and its root-mean-square error in a change, were: density 3% low and 4% (32 cases, and 1 with no value); Young's modulus 14% low and 20% (32 cases); index 7% high and 11% (18 cases); dielectric constant κ 4% high and 24% (8 cases, and 2 with no value); Tauc gap 22% low and 29% (27 cases). Over amorphous materials of all sorts, they were 1% high and 2% for 50 bond lengths, and 1% high and 13% for 53 coordination numbers. Between like materials the Tauc gap did no better than predicting no change. There were too few cases to judge dielectric constant κ. No formation energy or thermal conductivity was compared.", "properties": {"density": {"bar": "met", "least_change_taken_as_resolved": "10%"}, "Young's modulus": {"bar": "missed, with an error in a change of 20%, against a bar of 13% and 44% for predicting no change", "least_change_taken_as_resolved": "22%"}, "refractive index": {"bar": "missed, with an error in a change of 11%, against a bar of 3.5% and 22% for predicting no change", "least_change_taken_as_resolved": "13%"}, "mean bond length": {"bar": "missed, with an error in a change of 2.7% among films, against a bar of 2% and 22% for predicting no change", "least_change_taken_as_resolved": "4%"}, "mean coordination number": {"bar": "missed, with an error in a change of 13% (15% among films), against a bar of 10% and 69% for predicting no change", "least_change_taken_as_resolved": "17%"}}, "failed": {"Tauc gap, between like materials": "an error in a change of 29%, against a bar of 9% and 24% for predicting no change"}}, "atoms_in_the_cell": {"Ge": 15, "Se": 65, "Te": 20}, "density_g_per_cm3": 4.651, "youngs_modulus_gpa": 14.657, "mean_coordination": 2.32, "mean_bond_length_angstrom": 2.459, "formation_energy_ev_per_atom": -0.035, "refractive_index": 3.012, "tauc_gap_ev": 1.172, "bulk_modulus_gpa": 13.521, "shear_modulus_gpa": 5.555, "hse06_gap_between_levels_at_gamma_ev": 0.358, "failures": ["It gave no response to a field. Its gap in r²SCAN is under 0.25 eV, which is too narrow for a finite field."], "structure_from_the_learned_potential": {"cubic_cell_side_angstrom": 14.675, "positions_angstrom": {"Ge": [[5.389, 3.379, 4.837], [3.504, 4.608, 12.144], [11.13, 8.642, 9.856], [5.105, 8.71, 8.721], [0.362, 12.178, 4.017], [2.611, 7.446, 3.291], [11.06, 2.783, 9.471], [1.596, 13.969, 11.397], [3.073, 6.161, 9.62], [1.626, 12.945, 8.501], [6.781, 4.367, 13.697], [9.237, 2.604, 0.665], [9.615, 0.025, 8.149], [5.706, 5.786, 2.381], [8.5, 8.928, 7.638]], "Se": [[13.68, 11.96, 2.072], [11.184, 0.435, 9.866], [11.233, 3.495, 7.191], [8.81, 3.323, 10.101], [1.698, 9.063, 4.78], [7.103, 4.926, 5.369], [12.763, 9.011, 8.152], [11.596, 8.046, 6.37], [10.225, 6.4, 9.789], [10.581, 1.679, 13.614], [14.007, 11.208, 5.975], [9.229, 10.024, 9.652], [6.327, 1.291, 4.152], [5.854, 12.776, 12.737], [11.991, 13.301, 2.985], [3.13, 6.999, 11.888], [8.476, 9.332, 0.718], [1.619, 0.504, 9.308], [5.515, 6.142, 0.054], [9.868, 9.514, 5.772], [1.726, 5.358, 4.02], [6.888, 2.416, 0.355], [1.699, 7.221, 8.043], [4.969, 7.735, 3.529], [5.315, 6.367, 8.865], [2.205, 8.019, 1.028], [14.145, 4.518, 1.694], [9.799, 4.934, 0.634], [3.344, 12.579, 6.932], [12.288, 8.866, 11.841], [14.67, 10.379, 13.688], [14.117, 14.1, 12.408], [1.706, 11.781, 14.39], [6.851, 13.795, 6.674], [3.182, 0.334, 12.823], [8.307, 9.597, 13.086], [14.101, 12.941, 7.532], [2.149, 11.829, 10.547], [13.025, 3.345, 10.678], [14.446, 5.919, 5.326], [4.158, 3.485, 6.838], [3.674, 10.71, 13.614], [4.189, 4.022, 2.858], [2.41, 11.007, 3.631], [10.745, 8.387, 0.526], [2.722, 3.835, 14.249], [0.798, 14.463, 4.337], [6.36, 9.571, 6.896], [8.547, 6.59, 8.078], [6.857, 10.636, 3.645], [5.673, 10.085, 10.582], [7.665, 14.053, 11.872], [5.722, 3.923, 11.656], [8.406, 12.651, 8.054], [11.269, 7.298, 2.517], [0.347, 4.183, 7.064], [4.369, 0.015, 3.942], [10.854, 14.545, 6.091], [9.667, 1.75, 2.851], [11.007, 3.535, 3.569], [2.458, 3.924, 10.113], [10.321, 11.686, 2.369], [7.889, 5.298, 3.164], [8.937, 5.181, 13.131], [2.796, 9.293, 8.373]], "Te": [[7.747, 1.896, 8.239], [13.234, 11.63, 11.814], [1.915, 2.495, 6.073], [14.336, 7.762, 1.053], [9.824, 12.711, 12.302], [0.107, 5.783, 12.895], [13.119, 5.977, 10.72], [3.762, 14.6, 1.429], [5.327, 10.563, 1.255], [0.974, 0.688, 1.86], [6.541, 12.973, 0.543], [13.436, 2.596, 3.198], [4.809, 14.417, 8.042], [12.719, 1.551, 6.584], [10.616, 13.971, 14.614], [6.049, 8.411, 12.461], [13.215, 3.814, 14.074], [1.127, 1.918, 13.513], [13.39, 8.38, 3.639], [8.275, 12.667, 3.654]]}}, "structure_relaxed_by_dft": {"cubic_cell_side_angstrom": 14.632, "positions_angstrom": {"Ge": [[5.365, 3.503, 4.814], [3.488, 4.606, 12.035], [11.175, 8.655, 9.905], [5.067, 8.724, 8.652], [0.37, 12.156, 4.039], [2.396, 7.362, 3.232], [11.07, 2.763, 9.424], [1.637, 13.773, 11.477], [3.024, 6.192, 9.551], [1.632, 12.83, 8.526], [6.717, 4.501, 13.62], [9.255, 2.77, 0.588], [9.568, 0.012, 8.13], [5.531, 5.845, 2.276], [8.552, 9.002, 7.651]], "Se": [[13.681, 12.07, 2.051], [11.262, 0.391, 9.73], [11.2, 3.535, 7.156], [8.852, 3.246, 10.147], [1.41, 8.949, 4.716], [6.981, 5.169, 5.32], [12.846, 9.028, 8.237], [11.619, 8.07, 6.486], [10.302, 6.41, 9.764], [10.484, 1.676, 13.512], [13.875, 11.203, 5.943], [9.352, 10.133, 9.634], [6.458, 1.476, 4.151], [5.742, 12.739, 12.631], [11.846, 13.087, 3.119], [3.125, 6.973, 11.826], [8.294, 9.305, 0.645], [1.568, 0.405, 9.425], [5.507, 6.346, 14.6], [9.971, 9.597, 5.82], [1.596, 5.262, 4.044], [6.88, 2.585, 0.353], [1.712, 7.232, 7.908], [4.726, 7.75, 3.473], [5.272, 6.373, 8.747], [1.916, 7.858, 0.972], [14.368, 4.109, 1.54], [9.86, 5.092, 0.48], [3.374, 12.506, 6.969], [12.282, 8.781, 11.944], [0.048, 10.246, 13.72], [14.174, 13.975, 12.585], [1.697, 11.712, 14.441], [6.768, 13.798, 6.692], [3.361, 0.181, 12.797], [8.374, 9.56, 12.936], [14.075, 12.889, 7.55], [2.133, 11.638, 10.546], [13.025, 3.334, 10.63], [14.313, 5.952, 5.332], [4.188, 3.435, 6.86], [3.679, 10.672, 13.607], [4.087, 4.018, 2.845], [2.366, 10.869, 3.68], [10.592, 8.419, 0.482], [2.798, 3.772, 14.155], [0.997, 14.393, 4.497], [6.402, 9.68, 6.929], [8.594, 6.674, 8.037], [6.838, 10.543, 3.658], [5.388, 9.684, 10.798], [7.647, 13.984, 11.837], [5.709, 3.933, 11.566], [8.336, 12.598, 8.003], [11.056, 7.299, 2.502], [0.312, 4.288, 7.145], [4.585, 0.061, 3.984], [10.625, 14.596, 5.964], [9.636, 1.981, 2.814], [11.029, 3.737, 3.506], [2.402, 3.931, 10.015], [10.204, 11.62, 2.121], [7.725, 5.476, 3.102], [8.889, 5.277, 12.971], [2.824, 9.343, 8.032]], "Te": [[7.703, 1.868, 8.274], [13.171, 11.54, 11.968], [1.871, 2.561, 6.222], [14.009, 7.418, 1.044], [9.769, 12.693, 12.438], [0.142, 5.608, 12.913], [13.085, 5.992, 10.758], [3.898, 0.031, 1.499], [5.237, 10.517, 1.198], [1.177, 0.778, 2.088], [6.546, 12.922, 0.466], [13.331, 2.601, 3.466], [4.796, 14.333, 8.192], [12.576, 1.534, 6.435], [10.482, 14.0, 0.122], [6.91, 7.818, 11.723], [13.224, 3.504, 13.958], [1.311, 1.745, 13.552], [13.206, 8.376, 3.559], [8.133, 12.634, 3.379]]}}, "run_times": ["melt and quench on a learned NEP in LAMMPS, and an anneal on PET-MAD-S 1.6, 6 runs (100 atoms): 662 to 732 s each on 4 vCPUs (Intel Xeon).", "r²SCAN+rVV10 relaxation in VASP, 6 runs (100 atoms): 533 to 3,317 s each on 16 vCPUs (AMD EPYC, Intel Xeon).", "r²SCAN response to a field in VASP, 3 runs (100 atoms): 2,607 to 4,028 s each on 16 vCPUs (AMD EPYC).", "r²SCAN+rVV10 force constants in VASP, 3 runs (100 atoms): 510 to 1,191 s each on 16 vCPUs (AMD EPYC, Intel Xeon).", "r²SCAN+rVV10 elastic constants in VASP, 6 runs (100 atoms): 918 to 3,190 s each on 16 vCPUs (AMD EPYC, Intel Xeon).", "HSE06 levels in VASP, 4 runs (100 atoms): 208 to 377 s each on 16 vCPUs (AMD EPYC).", "r²SCAN optical spectrum in VASP, 4 runs (100 atoms): 677 to 1,056 s each on 16 vCPUs (AMD EPYC).", "r²SCAN response to a field in VASP, with no result: 147 s on 16 vCPUs (AMD EPYC)."]}